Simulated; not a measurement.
{"formula": "Cs2AcPuS4", "space_group": "P2/m", "property": "orbital make-up of the electronic states", "method": {"name": "r²SCAN+rVV10, with Löwdin's projections of the states", "program": "our DFT code", "known_error": "In our tests on 61 crystals, our DFT code and VASP agreed within 0.05 eV on a centre and 1 point on a share nine times in ten, but another choice of orbitals often changes a share by 10 to 60% of itself, and typically moves a centre by 0.1 eV, or by 0.3 for an early metal's d and 0.7 for a metal's p."}, "notes": ["Our DFT code projects the states on free atoms' orbitals, made orthogonal by Löwdin's method, and our own script averages over energy, so counts and shares are approximate.", "A shell's centre is the mean energy of the middle 80% of its filled states, over all its element's atoms, and its marks are the means around their 10% and 90% points. Its count includes its share of the bonds, so a formally empty shell has one too.", "Energies are from the valence-band top, and states are counted down to −12 eV, or −17 for Cs 5p, Ac 6d, Pu 6d and S 3p. A shell may have gaps between its marks, so its centre is a mean and needn't be a level. Weight in a distant band can pull a mark far out, and the centre too.", "In reality the 5f states of Pu are much changed by spin–orbit coupling and by correlation, which are left out, so their figures are only a rough guide.", "The shares of the highest filled and the lowest empty state are means over any states that are degenerate with them. Those within 0.3 eV can differ, since a flatter band nearby can outweigh that state.", "The rest of the states lies in shells that aren't named, such as most elements' outer s, or in no orbital, as between the atoms. Most metals' empty p shells aren't projected on, so their neighbours' counts and shares take in part of that weight.", "The empty d shell of Cs isn't projected on, so the other atoms' shares take in part of that weight.", "The d shells of Ac and Pu are wide enough to take in part of the neighbours' states, so their weight in the filled states can be too high.", "The f shell of Ac is empty in the free atom, so its count is mixed in from other states, and its weight in the filled states depends much on the projection.", "These states are calculated without spin–orbit coupling, which would split Cs 5p.", "The remaining notes are on the crystal's structure and ground state.", "A partly filled 5f shell has several states in r²SCAN, and a calculation can end in one that is up to 0.1 eV per atom above the lowest, with another gap and another ranking of the magnetic orders.", "r²SCAN puts the filled 5f levels of plutonium too high and the empty ones too low, so the real gap may be much wider than r²SCAN's.", "With spin–orbit coupling a gap in r²SCAN+rVV10 is usually too narrow, so it needn't be nearer the real one than the gap without.", "r²SCAN+rVV10 can choose the wrong magnetic order, or give one to a crystal that really has none."], "caution": "The crystal's structure or ground state is in some doubt; see the notes after the results.", "values": {"filled_shells": {"Cs 5p": {"electrons_per_atom": 5.9, "centre_eV": -9.11, "lower_mark_eV": -9.6, "upper_mark_eV": -8.7}, "Ac 6d": {"electrons_per_atom": 1.7, "centre_eV": null, "lower_mark_eV": null, "upper_mark_eV": -2.1}, "Ac 5f": {"electrons_per_atom": 0.5, "centre_eV": -3.22, "lower_mark_eV": -11.3, "upper_mark_eV": -1.6}, "Pu 6d": {"electrons_per_atom": 1.9, "centre_eV": null, "lower_mark_eV": null, "upper_mark_eV": -2.2}, "Pu 5f": {"electrons_per_atom": 5.3, "centre_eV": -0.65, "lower_mark_eV": -2.0, "upper_mark_eV": -0.1}, "S 3p": {"electrons_per_atom": 4.8, "centre_eV": -2.47, "lower_mark_eV": -3.4, "upper_mark_eV": -1.8}}, "shares_within_0.3_eV_of_the_valence_band_top_percent": {"Pu 5f": 93, "S 3p": 5, "Pu 6d": 1, "the rest": 1}, "shares_within_0.3_eV_of_the_conduction_band_bottom_percent": {"Pu 5f": 90, "S 3p": 4, "Ac 6d": 3, "Pu 6d": 1, "the rest": 2}, "shares_of_the_highest_filled_state_percent": {"Pu 5f": 81, "S 3p": 17, "Ac 5f": 1, "the rest": 1}, "shares_of_the_lowest_empty_state_percent": {"Pu 5f": 97, "Ac 6d": 2, "the rest": 1}, "other_spins_edge_below_the_valence_band_top_eV": 1.55, "other_spins_edge_above_the_conduction_band_bottom_eV": 0.64, "top_and_bottom_have_opposite_spins": false}, "structure": {"cell": {"a": 7.462, "b": 4.332, "c": 8.408, "beta": 107.23}, "sites": [["Cs", "1a", 0, 0, 0], ["Cs", "1e", 0.5, 0.5, 0], ["Ac", "1f", 0, 0.5, 0.5], ["Pu", "1g", 0.5, 0, 0.5], ["S", "2m", 0.2441, 0, 0.6926], ["S", "2n", 0.2852, 0.5, 0.3143]], "relaxed_in": "r²SCAN+rVV10", "starting_structure": "a calculated one from the Alexandria database"}, "ground_state": {"method": "r²SCAN+rVV10", "program": "our DFT code", "energy_above_hull_meV_per_atom": 14, "magnetic_order": "ferromagnetic", "kind_of_order_is_decided_in_this_method": false}, "notes_on_the_results": {"notes": ["Part of Ac 6d lies far down, among the s bands, which pull its lower mark down to −12.3 eV, and can pull its centre too, which comes out at −4.31 eV, so neither is given as a value.", "Part of Pu 6d lies far down, among the s bands, which pull its lower mark down to −12.4 eV, and can pull its centre too, which comes out at −4.70 eV, so neither is given as a value.", "The highest energy at which Cs 5p holds most of the states is −8.66 eV, and the next band begins 4.55 eV above that.", "The remaining notes are on the crystal's structure and ground state.", "The ground state's moments on plutonium are the spins alone, without the orbital moments that spin–orbit coupling brings. The real moments on plutonium, and their order, may be quite different, or they may vanish.", "The magnetic order is undecided, since the lowest states are too close to rank with confidence."]}, "run_times": {"this_property": ["Our DFT code, r²SCAN+rVV10 single point with density of states (8 atoms, 112 k-points, 728-point k-mesh for the density of states, spin-polarised): 38 s on 16 vCPUs (AMD EPYC)."]}}